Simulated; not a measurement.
{"formula": "CaAg2Au8", "space_group": "C2/m", "property": "Mössbauer parameters", "of": {"nucleus": "197Au"}, "method": {"name": "r²SCAN", "program": "dft", "known_error": "Those of linear gold(I) were 11 to 38% too small, and those of square-planar gold(III) up to 1.9 mm/s off, most of all where the measured one is near zero."}, "notes": ["Spin–orbit coupling is left out, which can move the gradients at and beside Au. In our tests it moved some heavy elements' by next to nothing, and Bi's in Bi₂Se₃ by over half."], "caution": "Some of these results are doubtful; see the notes after them.", "values": {"sites": {"Au1": {"isomer_shift_mm_per_s": null, "quadrupole_splitting_mm_per_s": 0.84, "Vzz_1e21_V_per_m2": 7.87, "asymmetry": 0.23, "Vzz_axis": "at 53° to its shortest bond (to Ag)"}, "Au2": {"isomer_shift_mm_per_s": null, "quadrupole_splitting_mm_per_s": 0.68, "Vzz_1e21_V_per_m2": 6.18, "asymmetry": 0.42, "Vzz_axis": "towards a neighbouring Au"}, "Au3": {"isomer_shift_mm_per_s": null, "quadrupole_splitting_mm_per_s": -1.14, "Vzz_1e21_V_per_m2": -9.9, "asymmetry": 0.73, "Vzz_axis": "at 43° to its shortest bond (to Ag)"}, "Au4": {"isomer_shift_mm_per_s": null, "quadrupole_splitting_mm_per_s": -0.75, "Vzz_1e21_V_per_m2": -6.76, "asymmetry": 0.52, "Vzz_axis": "at 34° to its shortest bond (to Au)"}}}, "structure": {"cell": {"a": 15.175, "b": 4.129, "c": 6.621, "beta": 105.41}, "sites": [["Ca", "2a", 0, 0, 0], ["Ag", "4i", 0.2741, 0, 0.3671], ["Au", "4i", 0.0935, 0, 0.4545], ["Au", "4i", 0.1842, 0, 0.9139], ["Au", "4i", 0.36, 0, 0.812], ["Au", "4i", 0.451, 0, 0.2804]], "relaxed_in": "r²SCAN", "starting_structure": "a calculated one from the Alexandria database"}, "ground_state": {"method": "r²SCAN", "program": "dft", "energy_above_hull_meV_per_atom": 38, "magnetic_order": "none"}, "notes_on_the_results": {"notes": ["The parameters are for atoms at rest. Velocities are for the γ ray of 77.3 keV. The splitting has the sign of eQVzz, for the ground level's tabulated quadrupole moment Q of +547 mb (Stone, IAEA, INDC(NDS)-0833, 2021). A site's number counts its element's sites in the structure's order.", "At Au1 the isomer shift comes out as +0.52 mm/s.", "At Au2 the isomer shift comes out as +0.57 mm/s.", "At Au3 the isomer shift comes out as +1.37 mm/s.", "At Au4 the isomer shift comes out as +1.06 mm/s.", "At Au4, a coarser mesh of k-points changes the quadrupole splitting by 0.04 mm/s.", "By Löwdin's projections in the DFT code, Au1's d orbitals hold 9.78 electrons, and dxy + dx²−y² − (dxz + dyz)/2 − dz² is +0.01, with z along the axis of Vzz; Au3's d orbitals hold 9.76 electrons, and dxy + dx²−y² − (dxz + dyz)/2 − dz² is 0.00, with z along the axis of Vzz; Au4's d orbitals hold 9.75 electrons, and dxy + dx²−y² − (dxz + dyz)/2 − dz² is 0.00, with z along the axis of Vzz. These counts move charge from anions to cations, so they compare only between sites with like neighbours, and to about 0.03 electron. A positive imbalance makes Vzz more positive, but uneven p orbitals, which aren't counted, often outweigh it.", "The isomer shift is against a source in Pt, from the density at the nucleus by a straight line that is fitted to the measured shifts of 12 sites. It misses those by nearly a fifth of their range, so the shift isn't given as a value."]}, "run_times": {"this_property": ["r²SCAN single point with electric field gradients (11 atoms, 1,024 k-points): 34 s on 16 vCPUs (Intel Xeon).", "r²SCAN single point with electric field gradients on a coarser k-mesh as a check (11 atoms, 450 k-points): 66 s on 4 vCPUs (Intel Xeon).", "r²SCAN single point (11 atoms, 450 k-points): 39 s on 16 vCPUs (Intel Xeon).", "Together these used 24 vCPU-minutes."]}}